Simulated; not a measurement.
{"formula": "Ba3Pd2Ga2", "space_group": "Immm", "property": "orbital make-up of the electronic states", "method": {"name": "r²SCAN, with Löwdin's projections of the states", "program": "our DFT code", "known_error": "In our tests on 61 crystals, our DFT code and VASP agreed within 0.05 eV on a centre and 1 point on a share nine times in ten, but another choice of orbitals often changes a share by 10 to 60% of itself, and typically moves a centre by 0.1 eV, or by 0.3 for an early metal's d and 0.7 for a metal's p."}, "notes": ["Our DFT code projects the states on free atoms' orbitals, made orthogonal by Löwdin's method, and our own script averages over energy, so counts and shares are approximate.", "A shell's centre is the mean energy of the middle 80% of its filled states, over all its element's atoms, and its marks are the means around their 10% and 90% points. Its count includes its share of the bonds, so a formally empty shell has one too.", "Energies are from the Fermi level, and states are counted down to −12 eV, or −17 for Ba 5p, Ga 4s and Ga 4p. A shell may have gaps between its marks, so its centre is a mean and needn't be a level. Weight in a distant band can pull a mark far out, and the centre too.", "Densities of states are of both spins, and are converged to about 5%, except beside narrow peaks and in dips. Those at the Fermi level are averaged over about 0.1 eV, so beside a steep edge they take in its tail.", "The rest of the states lies in shells that aren't named, such as most elements' outer s, or in no orbital, as between the atoms. Most metals' empty p shells aren't projected on, so their neighbours' counts and shares take in part of that weight.", "The empty d shell of Ba is projected on for the shares, and not for the counts.", "The d shell of Ba is wide enough to take in part of the neighbours' states, so its weight at the Fermi level can be too high.", "These states are calculated without spin–orbit coupling, which would split Ba 5p."], "values": {"filled_shells": {"Ba 5p": {"electrons_per_atom": 6.0, "centre_eV": -14.04, "lower_mark_eV": -14.4, "upper_mark_eV": -13.7}, "Pd 4d": {"electrons_per_atom": 9.6, "centre_eV": -2.82, "lower_mark_eV": -3.3, "upper_mark_eV": -2.3}, "Ga 4s": {"electrons_per_atom": 1.4, "centre_eV": -6.03, "lower_mark_eV": -7.4, "upper_mark_eV": -1.7}, "Ga 4p": {"electrons_per_atom": 2.6, "centre_eV": -1.85, "lower_mark_eV": -6.2, "upper_mark_eV": -0.2}}, "states_at_the_fermi_level_per_eV_per_atom": 0.49, "mean_states_per_eV_per_atom_in_ranges_from_the_fermi_level": {"−1.5 to 0 eV": 0.51, "−0.3 to 0 eV": 0.65, "0 to 0.3 eV": 0.57, "0 to 1.5 eV": 0.82}, "shares_at_the_fermi_level_percent": {"Ba 5d": 44, "Ga 4p": 32, "Pd 4d": 8, "Ga 4s": 2, "the rest": 14}, "states_at_the_fermi_level_per_eV_per_atom_of_its_element": {"Ba 5d": 0.51, "Pd 4d": 0.14, "Ga 4s": 0.038, "Ga 4p": 0.54}}, "structure": {"cell": {"a": 4.607, "b": 4.994, "c": 18.27}, "sites": [["Ba", "2a", 0, 0, 0], ["Ba", "4j", 0.5, 0, 0.189], ["Pd", "4j", 0.5, 0, 0.3676], ["Ga", "4i", 0, 0, 0.4311]], "relaxed_in": "r²SCAN", "starting_structure": "a calculated one from the Alexandria database"}, "ground_state": {"method": "r²SCAN", "program": "our DFT code", "energy_above_hull_meV_per_atom": 48, "magnetic_order": "none"}, "repeats": [{"of": "the analysis of the shells", "report": ["Our own script projected VASP's r²SCAN states of our DFT code's structure on free atoms' orbitals, made orthogonal by Löwdin's method, so counts and shares are approximate.", "Filled states per atom, of the shells that this analysis covers, with their centre, and in brackets their mean energies around the 10% and the 90% mark: Ba 5p, 6.0 electrons at −14.04 eV (−14.45 to −13.70); Pd 4d, 9.6 electrons at −2.82 eV (−3.27 to −2.32); Ga 4s, 1.4 electrons at −6.02 eV (−7.43 to −1.65); Ga 4p, 2.6 electrons at −1.85 eV (−6.18 to −0.25).", "Energies are from the Fermi level, and states are counted down to −12 eV, or −17 for Ba 5p, Ga 4s and Ga 4p. A shell may have gaps between its marks, and a little weight in a distant band can pull either one far out."]}, {"of": "the analysis of the Fermi level", "report": ["Our own script projected VASP's r²SCAN states of our DFT code's structure on free atoms' orbitals, made orthogonal by Löwdin's method, so counts and shares are approximate.", "States at the Fermi level, per eV and per atom of each element: Ba 5d 0.500, Pd 4d 0.141, Ga 4s 0.037 and Ga 4p 0.531. So the states there are 44% Ba 5d, 8% Pd 4d, 2% Ga 4s, 31% Ga 4p and 14% in other orbitals. The d shell of Ba is wide enough to take in part of its neighbours' states, so its share can be too high.", "All the states, of both spins, per eV and atom: 0.484 at the Fermi level. Below it they average 0.656 over 0.3 eV and 0.507 over 1.5 eV, and above it 0.564 and 0.819.", "Within 1.5 eV of the Fermi level, and averaged over about 0.1 eV, that density is highest (1.24) at +1.20 eV. It is lowest (0.20) at the lower end of that range."]}], "notes_on_the_results": {"notes": ["Within 1.5 eV of the Fermi level the density of states, per eV and atom and averaged over about 0.1 eV, is highest (1.24) at +1.20 eV. Within 1.5 eV of the Fermi level it is lowest (0.20) at the lower end of that range."]}, "run_times": {"this_property": ["Our DFT code, r²SCAN single point with density of states, 2 runs (7 atoms, 8×8×8 k-mesh, 15×15×15 k-mesh for the density of states): 42 s each on 16 vCPUs (AMD EPYC).", "Of these, the runs added for the analysis of the shells (methods run: r²SCAN) used 11 vCPU-minutes.", "Of these, the runs added for the analysis of the Fermi level (methods run: r²SCAN) used 11 vCPU-minutes.", "A calculation may also rest on runs that weren't added for it."]}}